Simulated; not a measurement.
{"material": "amorphous Hf₇₅Sr₂₅ oxynitride with 27% N", "family": "amorphous high-κ oxides", "design": {"base": "Hf", "second": "Sr", "second_percent": 25, "third": null, "third_percent": 0, "fourth": null, "fourth_percent": 0, "nitrogen": 27}, "nominal_atomic_percent": {"Hf": 29.51, "N": 16.38, "O": 44.28, "Sr": 9.84}, "method": "One cell of this glass, which learned potentials quenched from the melt and DFT then relaxed. One cell's values scatter about the glass's. Springs kept the hot anions from pairing. So fast a quench leaves more disorder than a real glass has, and the composition may really crystallise or unmix. VASP then calculated the cells in r²SCAN+rVV10 at one k-point, without spin. A cell counts as relaxed if no force is over 0.15 eV/Å. A learned potential proposes how the ions follow a strain or a field, and directions in which it slides are pinned. That can leave one cell's modulus a fifth too high. The moduli are Voigt's averages, an upper bound. Neighbours are counted within 1.32 times the cation's usual distance to its three nearest anions, and their means are over the cations. The mean bond length averages each kind of bond's median. The formation energy is from the elements' crystals and molecules, whose runs had their own cutoff and k-meshes, with no correction. The electrons' responses are plain r²SCAN's. The spectrum is of independent electrons on a finer mesh, with the empty bands raised by HSE06's shift. Tauc's line is fitted where α is 30,000 to 200,000 per cm, and no gap is given where it ends well below the cells' lowest transitions. The index is at 633 nm, from ε∞ in a finite field, with that spectrum's dispersion.", "check_against_measurements": {"summary": "Against measurements on dense films and bulk glasses of oxides and oxynitrides, this method's mean error, and its root-mean-square error in a change, were: density 1% low and 5% (45 cases); Young's modulus 18% low and 21% (29 cases); index 1% high and 3% (34 cases); dielectric constant κ 3% low and 37% (76 cases); Tauc gap 13% low and 23% (31 cases, and 1 with no value). Over amorphous materials of all sorts, they were 1% high and 2% for 50 bond lengths, and 1% high and 13% for 53 coordination numbers. No formation energy or thermal conductivity was compared.", "properties": {"density": {"bar": "met", "least_change_taken_as_resolved": "12%"}, "Young's modulus": {"bar": "missed, with an error in a change of 21% (23% among films), against a bar of 11% and 64% for predicting no change", "least_change_taken_as_resolved": "26%"}, "refractive index": {"bar": "missed, with an error in a change of 4.1% among films, against a bar of 3.5% and 19% for predicting no change", "least_change_taken_as_resolved": "7%"}, "dielectric constant κ": {"bar": "missed, with an error in a change of 37% (45% among films), against a bar of 15% and 90% for predicting no change", "least_change_taken_as_resolved": "57%"}, "Tauc gap": {"bar": "missed, with an error in a change of 23%, against a bar of 9% and 39% for predicting no change", "least_change_taken_as_resolved": "26%"}, "mean bond length": {"bar": "missed, with an error in a change of 2.7% among films, against a bar of 2% and 22% for predicting no change", "least_change_taken_as_resolved": "4%"}, "mean coordination number": {"bar": "missed, with an error in a change of 13% (15% among films), against a bar of 10% and 69% for predicting no change", "least_change_taken_as_resolved": "17%"}}}, "atoms_in_the_cell": {"Hf": 29, "N": 16, "O": 44, "Sr": 10}, "density_g_per_cm3": 8.449, "youngs_modulus_gpa": 126.272, "mean_coordination": 6.0, "mean_bond_length_angstrom": 2.242, "formation_energy_ev_per_atom": -3.086, "static_dielectric_constant": 19.911, "refractive_index": 2.206, "tauc_gap_ev": 3.661, "bulk_modulus_gpa": 114.957, "shear_modulus_gpa": 47.942, "electronic_dielectric_constant": 4.637, "hse06_gap_between_levels_at_gamma_ev": 3.962, "failures": [], "structure_from_the_learned_potential": {"cubic_cell_side_angstrom": 11.099, "positions_angstrom": {"Hf": [[9.401, 8.324, 8.767], [5.412, 6.472, 0.043], [7.497, 4.828, 2.403], [9.132, 0.804, 9.391], [3.185, 8.557, 8.594], [8.51, 10.841, 6.23], [3.145, 0.488, 1.375], [1.627, 2.569, 3.498], [0.669, 2.305, 10.163], [6.593, 10.011, 9.718], [6.971, 8.346, 4.771], [4.407, 4.042, 2.891], [5.217, 10.2, 6.745], [5.529, 9.065, 1.927], [2.305, 7.553, 0.914], [9.098, 5.256, 6.06], [3.664, 2.282, 6.351], [9.868, 2.8, 1.475], [2.496, 4.053, 0.657], [10.404, 8.132, 5.79], [10.961, 10.513, 3.646], [0.754, 3.059, 7.2], [0.943, 6.242, 9.417], [8.69, 10.978, 1.322], [7.017, 2.296, 7.561], [9.308, 2.345, 4.556], [3.516, 0.793, 9.264], [6.198, 4.726, 5.403], [0.227, 5.38, 3.105]], "N": [[9.57, 6.724, 7.392], [10.034, 9.551, 7.283], [0.766, 9.183, 4.822], [10.113, 1.269, 0.116], [7.806, 1.667, 5.787], [7.539, 0.051, 8.047], [4.803, 10.198, 8.737], [3.274, 2.412, 2.133], [8.843, 1.29, 2.751], [10.834, 3.251, 3.32], [10.759, 1.594, 8.428], [2.292, 4.65, 3.281], [7.496, 4.325, 7.043], [0.478, 3.653, 0.638], [2.338, 5.804, 10.789], [4.969, 2.135, 7.951]], "O": [[10.236, 0.547, 5.194], [6.225, 5.113, 9.902], [6.157, 8.435, 6.534], [1.699, 8.155, 10.15], [8.011, 2.491, 9.296], [4.493, 7.211, 9.386], [7.453, 9.534, 2.27], [7.299, 0.355, 10.999], [7.043, 6.47, 1.267], [5.771, 5.44, 3.536], [2.513, 4.062, 6.788], [4.527, 4.751, 0.969], [10.278, 3.566, 6.084], [2.451, 9.564, 1.39], [2.219, 10.318, 8.877], [9.439, 5.538, 2.394], [8.127, 4.08, 4.289], [4.16, 0.435, 5.573], [3.525, 9.015, 6.602], [6.213, 3.153, 2.357], [1.694, 2.036, 5.41], [0.738, 7.023, 2.011], [10.852, 6.184, 4.898], [1.445, 0.486, 2.981], [6.789, 10.381, 5.23], [4.847, 3.206, 4.869], [2.816, 3.01, 10.11], [10.262, 6.981, 10.131], [1.995, 6.926, 7.858], [0.459, 4.263, 8.842], [4.207, 7.425, 1.501], [7.493, 8.321, 9.065], [8.274, 3.781, 0.786], [4.673, 10.765, 2.486], [2.277, 1.675, 7.84], [5.945, 8.677, 0.022], [5.27, 8.352, 3.794], [4.845, 5.626, 6.449], [8.985, 9.046, 4.742], [9.292, 9.885, 10.266], [7.597, 6.464, 5.219], [1.9, 0.851, 10.859], [10.255, 9.797, 1.902], [4.504, 0.743, 11.02]], "Sr": [[3.118, 9.685, 4.181], [3.905, 4.731, 8.691], [1.009, 10.892, 6.88], [6.486, 6.599, 7.907], [9.278, 7.623, 1.267], [2.686, 6.181, 5.616], [6.168, 1.173, 3.799], [0.545, 10.081, 10.889], [8.74, 4.748, 9.615], [6.107, 2.678, 11.06]]}}, "structure_relaxed_by_dft": {"cubic_cell_side_angstrom": 11.112, "positions_angstrom": {"Hf": [[9.393, 8.329, 8.8], [5.391, 6.484, 0.058], [7.501, 4.837, 2.416], [9.13, 0.815, 9.406], [3.193, 8.561, 8.58], [8.5, 10.856, 6.228], [3.16, 0.478, 1.348], [1.631, 2.537, 3.517], [0.73, 2.314, 10.114], [6.58, 10.018, 9.748], [7.049, 8.373, 4.705], [4.41, 4.039, 2.899], [5.27, 10.172, 6.737], [5.534, 9.042, 1.958], [2.285, 7.582, 0.912], [9.113, 5.276, 6.069], [3.669, 2.291, 6.368], [9.902, 2.796, 1.45], [2.457, 4.098, 0.709], [10.441, 8.143, 5.82], [10.934, 10.498, 3.668], [0.763, 3.098, 7.174], [0.93, 6.277, 9.435], [8.706, 10.982, 1.316], [7.007, 2.298, 7.578], [9.317, 2.349, 4.563], [3.541, 0.777, 9.256], [6.214, 4.736, 5.41], [0.209, 5.39, 3.126]], "N": [[9.595, 6.722, 7.422], [10.04, 9.564, 7.304], [0.788, 9.2, 4.852], [10.14, 1.252, 0.095], [7.812, 1.665, 5.799], [7.513, 0.046, 8.053], [4.804, 10.164, 8.726], [3.29, 2.371, 2.162], [8.867, 1.277, 2.748], [10.859, 3.248, 3.302], [10.73, 1.64, 8.412], [2.284, 4.636, 3.217], [7.499, 4.341, 7.053], [0.446, 3.666, 0.552], [2.344, 5.836, 10.806], [4.961, 2.104, 7.974]], "O": [[10.242, 0.563, 5.2], [6.21, 5.119, 9.938], [6.345, 8.471, 6.528], [1.686, 8.17, 10.141], [7.978, 2.493, 9.324], [4.487, 7.225, 9.412], [7.466, 9.498, 2.327], [7.309, 0.351, 11.02], [7.023, 6.49, 1.291], [5.773, 5.429, 3.542], [2.544, 4.068, 6.73], [4.51, 4.782, 0.998], [10.295, 3.583, 6.057], [2.418, 9.592, 1.363], [2.227, 10.33, 8.827], [9.426, 5.58, 2.45], [8.119, 4.06, 4.286], [4.15, 0.413, 5.626], [3.628, 8.918, 6.584], [6.21, 3.154, 2.347], [1.709, 2.011, 5.441], [0.734, 7.015, 2.016], [10.869, 6.197, 4.923], [1.408, 0.479, 2.995], [6.802, 10.407, 5.183], [4.865, 3.199, 4.907], [2.866, 3.03, 10.205], [10.254, 6.986, 10.166], [2.007, 6.921, 7.863], [0.57, 4.29, 8.816], [4.179, 7.446, 1.526], [7.484, 8.316, 9.117], [8.292, 3.793, 0.806], [4.668, 10.748, 2.482], [2.249, 1.752, 7.931], [5.922, 8.686, 0.038], [5.281, 8.348, 3.836], [4.861, 5.643, 6.456], [9.059, 9.096, 4.733], [9.281, 9.893, 10.281], [7.64, 6.472, 5.172], [1.927, 0.839, 10.835], [10.269, 9.799, 1.898], [4.534, 0.692, 11.005]], "Sr": [[3.13, 9.711, 4.204], [3.838, 4.754, 8.714], [0.971, 10.96, 6.897], [6.462, 6.619, 7.926], [9.271, 7.635, 1.268], [2.734, 6.267, 5.617], [6.159, 1.18, 3.78], [0.541, 10.105, 10.881], [8.716, 4.745, 9.635], [6.083, 2.693, 11.075]]}}, "run_times": ["melt and quench on the learned potential PET-MAD-S 1.6 (with VASP's single points, to correct its pressure), 6 runs (97 to 99 atoms): 7,603 to 8,897 s each on 4 vCPUs (AMD EPYC).", "r²SCAN+rVV10 relaxation in VASP, 6 runs (97 to 99 atoms): 556 to 1,412 s each on 16 vCPUs (AMD EPYC).", "r²SCAN response to a field in VASP, 4 runs (97 to 99 atoms): 2,106 to 3,141 s each on 16 vCPUs (AMD EPYC).", "r²SCAN+rVV10 force constants in VASP, 4 runs (97 to 99 atoms): 1,042 to 2,688 s each on 16 vCPUs (AMD EPYC).", "r²SCAN+rVV10 elastic constants in VASP, 6 runs (97 to 99 atoms): 841 to 2,554 s each on 16 vCPUs (AMD EPYC, Intel Xeon).", "HSE06 levels in VASP, 4 runs (97 to 99 atoms): 260 to 483 s each on 16 vCPUs (AMD EPYC, Intel Xeon).", "r²SCAN optical spectrum in VASP, 4 runs (97 to 99 atoms): 613 to 1,167 s each on 16 vCPUs (AMD EPYC)."]}